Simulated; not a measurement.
{"series": "an adatom's exchange into the top layer, as the dopant changes (crystal: Si; face: (001)-2×1; cover: none; top layers: with its top layer of Ge)", "what_changes": "the dopant", "about": "These values are gathered from the members' own records, and the series may have further members that aren't given here. A pair of members is compared in the methods that have both. The methods disagree on it if two put it in opposite orders, each by more than any stated margin, and it's otherwise too close to tell if one is within that margin. Signs are counted likewise. A percentage is null where the mean size is within the margin. Agreement between methods doesn't show that they're right.", "quantities": [{"quantity": "the barrier from the lowest earlier minimum on the surface to the saddle, in eV"}, {"quantity": "the largest rise on the whole way from the reactants to the products, any desorption included, in eV"}, {"quantity": "the reaction energy, in eV", "methods_and_checks": ["Plane-wave PAW DFT on slabs in the DFT code, with no zero-point terms. A learned potential proposed the structures, r²SCAN+rVV10 converged them, and any other method is a single point on those. This sort of step hasn't been checked against measurements. Where 17 of our saddles' energies from the gas were set against experiments, mostly for small molecules on silicon and metals, r²SCAN+rVV10 was off by 0.38 eV on average (70% of their mean size), and too low in 16. On the same structures the error was 0.30 eV (55%) in rev-vdW-DF2, 0.28 eV (51%) in RPBE. RPBE has no dispersion term, so can put a state that dispersion binds, as it does a large adsorbed molecule, far too high. The methods' agreement is therefore also counted without it."], "members": [{"member": "Al", "r²SCAN+rVV10": 0.06, "HSE06-D3(BJ)": 0.04, "rev-vdW-DF2": 0.01, "RPBE": -0.04}, {"member": "As", "r²SCAN+rVV10": -0.53, "HSE06-D3(BJ)": -0.52, "rev-vdW-DF2": -0.52, "RPBE": -0.51}, {"member": "Bi", "r²SCAN+rVV10": -0.24, "HSE06-D3(BJ)": -0.23, "rev-vdW-DF2": -0.3, "RPBE": -0.3}, {"member": "C", "note": "Its own record says why its value may be off, so it's left out here."}, {"member": "Ga", "r²SCAN+rVV10": 0.01, "HSE06-D3(BJ)": 0.15, "rev-vdW-DF2": 0.14, "RPBE": 0.11}, {"member": "In", "note": "Its own record lists a doubt. The program warned of one of its states in HSE06-D3(BJ).", "r²SCAN+rVV10": 0.66, "HSE06-D3(BJ)": 0.8, "rev-vdW-DF2": 0.58, "RPBE": 0.59}, {"member": "N", "note": "Its own record says why its value may be off, so it's left out here."}, {"member": "P", "r²SCAN+rVV10": -0.56, "HSE06-D3(BJ)": -0.56, "rev-vdW-DF2": -0.57, "RPBE": -0.57}, {"member": "Pb", "note": "Its own record lists a doubt. ", "r²SCAN+rVV10": 0.35, "HSE06-D3(BJ)": 0.35, "rev-vdW-DF2": 0.33, "RPBE": 0.36}, {"member": "S", "note": "Its own record lists a doubt. ", "r²SCAN+rVV10": -0.41, "HSE06-D3(BJ)": -0.38, "rev-vdW-DF2": -0.67, "RPBE": -0.52}, {"member": "Sb", "r²SCAN+rVV10": -0.32, "HSE06-D3(BJ)": -0.32, "rev-vdW-DF2": -0.39, "RPBE": -0.39}, {"member": "Si", "note": "Its own record lists a doubt. ", "r²SCAN+rVV10": -0.28, "HSE06-D3(BJ)": -0.28, "rev-vdW-DF2": -0.3, "RPBE": -0.32}, {"member": "Sn", "note": "Its own record lists a doubt. ", "r²SCAN+rVV10": 0.2, "HSE06-D3(BJ)": 0.19, "rev-vdW-DF2": 0.19, "RPBE": 0.21}, {"member": "Te", "r²SCAN+rVV10": -0.28, "HSE06-D3(BJ)": -0.33, "rev-vdW-DF2": -0.47, "RPBE": -0.29}], "agreement": {"margin": 0.03, "all methods but RPBE": {"on_each_member's_sign": {"agree": 10, "disagree": 0, "too_close_to_tell": 2}, "on_each_pair's_order": {"agree": 59, "disagree": 4, "too_close_to_tell": 3}}, "all methods": {"on_each_member's_sign": {"agree": 10, "disagree": 1, "too_close_to_tell": 1}, "on_each_pair's_order": {"agree": 58, "disagree": 4, "too_close_to_tell": 4}}, "HSE06-D3(BJ) against r²SCAN+rVV10": {"on_each_member's_sign": {"agree": 11, "disagree": 0, "too_close_to_tell": 1}, "on_each_pair's_order": {"agree": 62, "disagree": 1, "too_close_to_tell": 3}, "mean_difference": 0.0208, "mean_absolute_difference_as_percent_of_the_mean_size": 10.5, "mean_absolute_difference_in_changes_between_members_as_percent_of_their_mean_size": 13.7}, "rev-vdW-DF2 against r²SCAN+rVV10": {"on_each_member's_sign": {"agree": 10, "disagree": 0, "too_close_to_tell": 2}, "on_each_pair's_order": {"agree": 59, "disagree": 4, "too_close_to_tell": 3}, "mean_difference": -0.0525, "mean_absolute_difference_as_percent_of_the_mean_size": 23.3, "mean_absolute_difference_in_changes_between_members_as_percent_of_their_mean_size": 24.7}, "RPBE against r²SCAN+rVV10": {"on_each_member's_sign": {"agree": 10, "disagree": 1, "too_close_to_tell": 1}, "on_each_pair's_order": {"agree": 60, "disagree": 1, "too_close_to_tell": 5}, "mean_difference": -0.0275, "mean_absolute_difference_as_percent_of_the_mean_size": 15.6, "mean_absolute_difference_in_changes_between_members_as_percent_of_their_mean_size": 15.9}}}]}